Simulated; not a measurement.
{"formula": "RbEuSb", "space_group": "P4/nmm", "property": "magnetic ordering temperature, exchange couplings and magnons", "method": {"name": "r²SCAN+U (U = 5.4 eV on Eu) linear response, with a classical Monte Carlo", "program": "The DFT code and UppASD 6.0.2", "known_error": "It gave 0.5 to 2.9 times the measured one, and came within a quarter for none."}, "notes": ["These values belong to the calculated collinear order, which may well not be the real one, and another order would have others.", "The spins are turned slightly, with all the electrons free to relax, and the energy is mapped on E = −Σ J e·e over pairs of unit vectors, so a positive J favours parallel spins.", "The model leaves out anisotropy, which can hold a collinear order against a small gain.", "The Curie–Weiss temperature is much rougher than an ordering temperature, and can have the wrong sign where couplings compete.", "A coupling's neighbours are the number of such pairs that an atom of its first site has, on average.", "With the same couplings, quantum spins S would have mean-field and Curie–Weiss temperatures (S + 1)/S times as large as these classical ones.", "The model leaves out the spins' dipolar energy, which matters where they order at a few kelvin.", "With a U the couplings and magnons may still be too strong. Classical spins order too low, which can hide that in the temperature.", "The values leave out spin–orbit coupling.", "The remaining notes are on the crystal's structure and ground state.", "r²SCAN can make the volume of a compound of divalent Eu 5% too small.", "r²SCAN puts europium's filled 4f states too high, so the real gap may be much wider than r²SCAN's.", "The ground state's two gaps alone don't show whether spin–orbit coupling has inverted the bands.", "With spin–orbit coupling a gap in r²SCAN+rVV10 is usually too narrow, unless the bands are inverted, so it needn't be nearer the real one than the gap without.", "r²SCAN+rVV10 can choose the wrong magnetic order, or give one to a crystal that really has none."], "caution": "Some of these results are doubtful; see the notes after them.", "values": {"curie_temperature_K": null, "mean_field_temperature_K": null, "curie_weiss_temperature_K": -11, "model_keeps_the_order": false, "magnon_bandwidth_meV": null, "mean_spins_with_what_they_induce_μB": {"Eu": 7.0}, "chief_couplings": [{"pair": "Eu–Eu", "distance_Å": 3.87, "neighbours": 4, "J_meV": 1.01}, {"pair": "Eu–Eu", "distance_Å": 5.47, "neighbours": 4, "J_meV": -1.68}, {"pair": "Eu–Eu", "distance_Å": 8.59, "neighbours": 2, "J_meV": 0.01}, {"pair": "Eu–Eu", "distance_Å": 10.94, "neighbours": 4, "J_meV": -0.14}]}, "structure": {"origin_choice": 2, "cell": {"a": 5.469, "c": 8.594}, "sites": [["Rb", "2c", 0.25, 0.25, 0.3689], ["Eu", "2a", 0.75, 0.25, 0], ["Sb", "2c", 0.25, 0.25, 0.7952]], "relaxed_in": "r²SCAN+rVV10", "starting_structure": "a calculated one from the Alexandria database"}, "ground_state": {"method": "r²SCAN+rVV10", "program": "dft", "energy_above_hull_meV_per_atom": 20, "magnetic_order": "ferromagnetic", "kind_of_order_is_decided_in_this_method": false}, "notes_on_the_results": {"notes": ["Europium's couplings are weak, so they can be sensitive to the PAW data, to the U, and to the orbitals on which that acts, which here are orthogonalised pseudo-atomic ones.", "In this calculation it is an insulator.", "All of one atom's couplings add up to: Eu −2.80 meV. The model fades them out between 7 and 14 Å, and each sum is of the faded ones, though the chief couplings are given whole.", "Cooled in UppASD, the model ends in a spiral or canted state, 4.7 meV per spin below this order. In that state the Eu–Eu pairs at 3.87 Å that are parallel in this order have a mean cosine of 0.00, and the Eu–Eu pairs at 5.47 Å that are parallel in this order have a mean cosine of −1.00.", "In a classical Monte Carlo (UppASD) the cooled state orders at 11 K, against 25 K in mean field. Since that state isn't the collinear order that was calculated, neither of its temperatures is given as a value. Couplings from small turns may not hold so far from the calculated order, so they suggest only that turning some spins would lower it. In one direction its order has next to no stiffness, since its layers or chains are hardly coupled or since couplings cancel, and a lone layer or chain of such spins never quite orders. So the Monte Carlo's figure is only an estimate: the temperature at which the order spreads across the finite sample that was simulated, or across one of its layers. Whether and where the real crystal orders would depend on its anisotropy and on quantum fluctuations, which are left out.", "The response is on a k-mesh of 72 points, with a smearing of 0.05 eV.", "The remaining notes are on the crystal's structure and ground state.", "The magnetic order is undecided, since the lowest states are too close to rank with confidence.", "The gap depends on the order: in r²SCAN+rVV10 and on the same k-points, another state, with opposed spins and no net moment, has a gap that is 0.11 eV wider."]}, "run_times": {"this_property": ["r²SCAN+U single point (6 atoms, 64 k-points, spin-polarised, light settings): 13 s on 4 vCPUs (Intel Xeon).", "r²SCAN+U single point with exchange couplings (6 atoms, 72 k-points, spin-polarised): 4.2 min on 4 vCPUs (Intel Xeon).", "UppASD, classical Heisenberg Monte Carlo temperature scan with the model's ground state (2 spins and 94 couplings per cell, supercells of some thousands of spins): 3.0 min on 2 vCPUs (AMD EPYC).", "Together these used 24 vCPU-minutes."]}}